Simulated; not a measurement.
{"formula": "CeYO2Br2", "space_group": "P4mm", "property": "band gap", "method": {"name": "HSE06, without phonons or spin–orbit coupling", "program": "dft", "known_error": "We have no test on such magnets, and in our tests on 44 magnetic insulators of 3d metals HSE06 missed the measured gap by 0.7 eV on average."}, "notes": ["Whether the gap is direct is judged in the zone of the magnetic cell, which is twice as large as the crystal's primitive cell and folds its bands.", "The remaining notes are on the crystal's structure and ground state.", "r²SCAN leaves the 4f electron of trivalent Ce at the Fermi level, which can make an insulator a metal. A partly filled 4f shell has several states in r²SCAN, and a calculation can end in one that is up to 0.1 eV per atom above the lowest.", "r²SCAN+rVV10 can choose the wrong magnetic order, or give one to a crystal that really has none."], "caution": "The crystal's structure or ground state is in some doubt; see the notes after the results.", "structure": {"cell": {"a": 3.949, "c": 7.898}, "sites": [["Ce", "1a", 0, 0, 0], ["Y", "1b", 0.5, 0.5, 0.2943], ["O", "2c", 0.5, 0, 0.1585], ["Br", "1a", 0, 0, 0.4973], ["Br", "1b", 0.5, 0.5, 0.8031]], "relaxed_in": "r²SCAN+rVV10", "starting_structure": "a calculated one from the Open Quantum Materials Database"}, "values": {"band_gap_eV": 3.51, "gap_type": "direct", "least_direct_gap_eV": 3.51}, "ground_state": {"method": "r²SCAN+rVV10", "program": "dft", "energy_above_hull_meV_per_atom": 20, "band_gap_eV": 0.74, "magnetic_order": "antiferromagnetic", "kind_of_order_is_decided_in_this_method": false}, "notes_on_the_results": {"notes": ["The remaining notes are on the crystal's structure and ground state.", "The magnetic order is undecided, since the lowest states are too close to rank with confidence.", "The gap depends on the order: in r²SCAN+rVV10 and on the same k-points, another state, with a net moment of 1.0 μB per formula unit, has a gap that is 0.23 eV narrower."]}, "run_times": {"this_property": ["HSE06 single point with band energies (12 atoms, 32 k-points, bands at 1 k-point, spin-polarised): 4.1 min on 16 vCPUs (Intel Xeon)."]}}